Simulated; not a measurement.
{"formula": "BaCuV2O7", "space_group": "Pnma", "property": "dielectric response", "method": {"name": "r²SCAN finite displacements for the vibrations and the Born charges, by forces and Berry phases, and HSE06 perturbation theory for the electronic permittivity, at 0 K, in its magnetic order", "program": "dft", "known_error": "In our tests of this method on magnetic insulators in which HSE06 gave a value, most of them with a U, the electronic permittivity was typically 5% from the measured one (12 crystals, whose mean errors reached 10%), and the static one typically 7% (15, many measured at room temperature, whose mean errors reached 21%)."}, "notes": ["Perturbation theory here doesn't take r²SCAN with spin, so the electronic permittivity is HSE06's, on the same structure.", "The indices and the reflectance, at normal incidence, hold well below the gap and above the vibrations, and the polarisability is by Clausius and Mossotti's relation. A single permittivity is a mean over directions, and the single index and the reflectance follow from the mean electronic permittivity. The principal indices are listed lowest first, and the birefringence is their spread.", "Tensors have x along a and y in the plane of a and b, and a Born tensor is that of the atom at its site's listed position, with a row for each direction of the field. An element's sites are numbered in the structure's order.", "The listed frequencies are harmonic, at Γ and transverse, with each degenerate set given once. Stability away from Γ wasn't calculated.", "The remaining notes are on the crystal's structure and ground state.", "r²SCAN can choose the wrong magnetic order, or give one to a crystal that really has none."], "caution": "Some of these results are doubtful; see the notes after them.", "structure": {"cell": {"a": 15.068, "b": 5.494, "c": 7.483}, "sites": [["Ba", "4c", 0.2009, 0.25, 0.1171], ["Cu", "4c", 0.1328, 0.25, 0.6143], ["V", "4c", 0.3941, 0.25, 0.8568], ["V", "4c", 0.4097, 0.25, 0.3862], ["O", "4c", 0.0174, 0.25, 0.1396], ["O", "4c", 0.374, 0.25, 0.6185], ["O", "4c", 0.4965, 0.25, 0.9192], ["O", "8d", 0.142, 0.4995, 0.7976], ["O", "8d", 0.1622, 0.4996, 0.4372]], "relaxed_in": "r²SCAN", "starting_structure": "a measured one from the Crystallography Open Database"}, "values": {"static_permittivity": 8.95, "electronic_permittivity": 3.76, "ionic_permittivity": 5.18, "refractive_index": 1.94, "principal_refractive_indices": [1.877, 1.951, 1.988], "birefringence": 0.111, "reflectance_below_the_gap": 0.102, "electronic_polarisability_Å3_per_formula_unit": 17.7, "static_permittivity_tensor": [[8.7, 0, 0], [0, 9.39, 0], [0, 0, 8.75]], "electronic_permittivity_tensor": [[3.52, 0, 0], [0, 3.95, 0], [0, 0, 3.81]], "born_charges_e": [{"site": "Ba", "mean": 2.9, "tensor": [[3.65, 0, -0.25], [0, 2.53, 0], [-0.07, 0, 2.54]]}, {"site": "Cu", "mean": 2.15, "tensor": [[1.18, 0, -0.02], [0, 2.98, 0], [-0.15, 0, 2.29]]}, {"site": "V1", "mean": 3.73, "tensor": [[3.08, 0, 0.01], [0, 3.88, 0], [-0.37, 0, 4.22]]}, {"site": "V2", "mean": 3.8, "tensor": [[3.29, 0, 0.12], [0, 3.93, 0], [0.08, 0, 4.19]]}, {"site": "O1", "mean": -1.39, "tensor": [[-2.82, 0, -0.09], [0, -0.64, 0], [-0.05, 0, -0.71]]}, {"site": "O2", "mean": -2.42, "tensor": [[-0.91, 0, 0.06], [0, -1.06, 0], [0.3, 0, -5.28]]}, {"site": "O3", "mean": -1.08, "tensor": [[-2.08, 0, -0.29], [0, -0.49, 0], [-0.14, 0, -0.68]]}, {"site": "O4", "mean": -1.89, "tensor": [[-1.25, 0.49, 0.16], [1.08, -2.79, -0.86], [0.5, -0.87, -1.63]]}, {"site": "O5", "mean": -1.96, "tensor": [[-1.44, 0.46, -0.2], [0.96, -2.77, 0.69], [-0.53, 0.82, -1.66]]}], "infrared_active_frequencies_cm-1": [52, 77, 97, 97, 98, 117, 117, 118, 119, 121, 135, 144, 151, 168, 181, 183, 216, 221, 235, 268, 269, 272, 293, 302, 323, 325, 342, 359, 361, 365, 365, 395, 407, 412, 436, 437, 502, 504, 746, 754, 755, 791, 859, 859, 877, 884, 957, 963, 1017, 1056], "permittivity_that_each_adds": [0.18, 0.36, 0.0, 0.06, 0.4, 0.31, 0.12, 0.35, 0.11, 0.01, 0.82, 0.05, 0.07, 0.05, 0.0, 0.01, 0.19, 0.01, 0.03, 0.0, 0.04, 0.25, 0.08, 0.05, 0.0, 0.0, 0.0, 0.04, 0.01, 0.19, 0.0, 0.04, 0.05, 0.01, 0.06, 0.01, 0.0, 0.01, 0.57, 0.0, 0.08, 0.41, 0.01, 0.0, 0.05, 0.0, 0.03, 0.0, 0.07, 0.0], "other_optical_frequencies_cm-1": [37, 40, 43, 65, 68, 87, 95, 96, 98, 99, 99, 101, 108, 115, 121, 123, 126, 127, 130, 130, 131, 142, 167, 171, 171, 173, 175, 191, 191, 206, 216, 227, 228, 234, 272, 272, 273, 275, 276, 291, 291, 293, 308, 312, 317, 319, 328, 329, 350, 358, 362, 363, 370, 374, 400, 411, 417, 421, 421, 424, 434, 500, 508, 745, 748, 748, 754, 756, 793, 796, 798, 851, 852, 892, 896, 947, 950, 1014, 1015], "highest_polar_longitudinal_frequency_cm-1": 1059}, "ground_state": {"method": "r²SCAN", "program": "dft", "energy_above_hull_meV_per_atom": 0, "magnetic_order": "ferromagnetic", "kind_of_order_is_decided_in_this_method": false}, "notes_on_the_results": {"notes": ["Of the 5.18 that the ions add to the mean permittivity, 0.82 comes from the vibration at 135 cm⁻¹ (kinetic energy 59% Ba, 25% O and 14% V) and 0.57 from that at 746 cm⁻¹ (77% O and 23% V). The lowest vibration that adds 0.1 or more is at 52 cm⁻¹ (33% O, 28% V, 20% Ba and 19% Cu), and adds 0.18. The polar vibrations' mean frequency, weighted by what each adds and taken over inverse squares, is 130 cm⁻¹.", "The lowest optical vibration's kinetic energy is 43% Ba, 21% V, 21% O and 16% Cu, and the highest one's 73% O and 27% V.", "Where the gap without exact exchange is narrow or closed, as it is here, HSE06's electronic permittivity can be far off.", "The structure's symmetry forbids piezoelectricity.", "For comparison, the crystal was relaxed again and calculated wholly in PBEsol, with a U of 7 eV on Cu and 2.4 eV on V. Its volume there is 0.7% smaller. Its gap on the k-mesh is then 1.88 eV. That gives a mean electronic permittivity of 4.34 and a static one of 10.3, with the lowest vibration at 35 cm⁻¹. That relaxation, and any run in PBEsol with phonons or Berry phases, count in this record's times, but not in its values.", "The remaining notes are on the crystal's structure and ground state.", "The magnetic order is undecided, since the lowest states are too close to rank with confidence.", "Without a U, the gap in r²SCAN of a compound with moments on an open d shell can be several times too narrow."]}, "run_times": {"this_property": ["r²SCAN finite-difference Γ-point phonons with their ground state (44 atoms, 40 k-points, spin-polarised): 29 min on 16 vCPUs (Intel Xeon).", "r²SCAN single point with Berry-phase polarisation, 41 runs (44 atoms, 105 k-points, spin-polarised): 50 s to 6.8 min each on 16 vCPUs, summing to 89 min.", "HSE06 single point (44 atoms, 12 k-points, spin-polarised): 87 s on 16 vCPUs (AMD EPYC).", "HSE06 DFPT permittivity and Born charges with their ground state (44 atoms, 12 k-points, further k-points of its own for the field's response, spin-polarised): 17 min on 32 vCPUs (Intel Xeon).", "PBEsol+U single point, 2 runs (44 atoms, 18 k-points, spin-polarised): 60 to 79 s each on 4 vCPUs (AMD EPYC).", "PBEsol+U single point (44 atoms, 64 k-points, spin-polarised): 58 s on 16 vCPUs (AMD EPYC).", "PBEsol+U search for the lowest filling of the orbitals (44 atoms, 6 k-points, spin-polarised, light settings): 2.3 min on 4 vCPUs (AMD EPYC).", "PBEsol+U relaxation (44 atoms, 18 k-points, spin-polarised, 6 steps): 46 s on 16 vCPUs (AMD EPYC).", "PBEsol+U single point with band energies, 2 runs (44 atoms, 64 k-points, spin-polarised): 50 s (bands at 11 k-points) and 94 s (bands at 36 k-points) on 16 vCPUs (AMD EPYC).", "PBEsol+U DFPT Γ-point phonons, permittivity and Born charges with their ground state (44 atoms, 24 k-points, further k-points of its own for the field's response, spin-polarised): 7.4 min on 16 vCPUs (AMD EPYC).", "Together these used 44 vCPU-hours."]}}